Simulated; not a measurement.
{"formula": "MgGaAlTeSe3", "space_group": "P1", "property": "Seebeck coefficient against doping and temperature", "of": {"carriers": "electrons"}, "method": {"name": "Boltzmann equation at a constant relaxation time, on HSE06's bands with spin–orbit coupling, as our own script fitted them to its levels and r²SCAN's", "program": "The DFT code and BoltzTraP2 26.3.1", "known_error": "In our only tests with gaps over 1 eV in r²SCAN, on three oxides and TiCoSb, whose gaps reach 2.2 eV, it fell short of all 14 measured coefficients, typically by a third."}, "notes": ["BoltzTraP2 interpolated the bands from 607 k-points that symmetry leaves distinct, and misses further points near the edges by about 1 meV.", "Each mass is that of one parabolic band with as many electrons and the same conductivity or Seebeck coefficient.", "The values without an axis are for grains of all orientations side by side. In so low a symmetry the axes are the conductivity's principal ones, which are found anew at each doping and temperature.", "While one sign of carrier conducts, the coefficient depends on how the relaxation time changes with energy, and not on its length. The second set of values has scattering in proportion to the density of states, which in doped crystals missed measurements by more, nearly always falling short, and sometimes had the wrong sign.", "Doping only moves the Fermi level in the static crystal's bands, which is crude at 10²¹ per cm³. Phonon drag and polarons are left out, and whether the crystal can be so doped or so heated isn't calculated.", "The remaining notes are on the crystal's structure and ground state.", "The gap in r²SCAN+rVV10 is typically 20 to 30% too narrow, by our tests."], "values": {"net_doping_per_cm3": [1e+18, 1e+19, 1e+20, 1e+21], "seebeck_coefficient_microvolt_per_K": {"300 K": [-315, -145, -76, -29], "600 K": [-451, -267, -139, -60], "900 K": [-550, -357, -196, -89]}, "seebeck_coefficient_with_scattering_by_density_of_states_microvolt_per_K": {"300 K": [-256, -82, -7, 18], "600 K": [-347, -158, -30, 22], "900 K": [-420, -226, -68, 14]}, "seebeck_coefficient_by_axis_microvolt_per_K": {"best conducting": {"300 K": [-316, -146, -76, -30], "600 K": [-453, -269, -139, -62], "900 K": [-550, -358, -196, -90]}, "second": {"300 K": [-313, -141, -72, -36], "600 K": [-444, -260, -136, -73], "900 K": [-546, -354, -198, -103]}, "third": {"300 K": [-316, -148, -83, -18], "600 K": [-460, -276, -144, -39], "900 K": [-552, -360, -192, -63]}}, "conductivity_over_relaxation_time_1e18_per_ohm_m_s": {"300 K": [0.11, 1.1, 8.5, 47], "600 K": [0.097, 0.94, 7.7, 44], "900 K": [0.078, 0.77, 6.7, 40]}, "conductivity_over_relaxation_time_by_axis_1e18_per_ohm_m_s": {"best conducting": {"300 K": [0.13, 1.3, 10, 57], "600 K": [0.12, 1.1, 9.4, 53], "900 K": [0.095, 0.93, 8.1, 49]}, "second": {"300 K": [0.13, 1.2, 8.4, 49], "600 K": [0.1, 0.99, 7.7, 46], "900 K": [0.081, 0.79, 6.8, 43]}, "third": {"300 K": [0.08, 0.76, 6.6, 35], "600 K": [0.071, 0.69, 6.1, 31], "900 K": [0.059, 0.58, 5.2, 28]}}, "fermi_level_above_the_conduction_band_bottom_eV": {"300 K": [-0.03, 0.06, 0.21, 0.48], "600 K": [-0.12, 0.01, 0.18, 0.46], "900 K": [-0.26, -0.08, 0.13, 0.42]}, "conductivity_mass_in_electron_masses": {"300 K": [0.25, 0.26, 0.33, 0.6], "600 K": [0.29, 0.3, 0.36, 0.65], "900 K": [0.36, 0.37, 0.42, 0.71]}, "seebeck_mass_in_electron_masses": {"300 K": [0.25, 0.27, 0.57, 0.98], "600 K": [0.36, 0.39, 0.59, 1.0], "900 K": [0.51, 0.53, 0.67, 1.0]}, "highest_power_factor_over_relaxation_time_1e10_W_per_m_K2_s": {"300 K": 5.1, "600 K": 17, "900 K": 33}, "doping_at_that_power_factor_per_cm3": {"300 K": 1e+20, "600 K": 3e+20, "900 K": 5e+20}, "seebeck_coefficient_at_that_power_factor_microvolt_per_K": {"300 K": -66, "600 K": -95, "900 K": -115}, "with_a_coefficient_of_at_least_100_microvolt_per_K": {"highest_power_factor_over_relaxation_time_1e10_W_per_m_K2_s": {"300 K": 3.1, "600 K": 17}, "doping_at_that_power_factor_per_cm3": {"300 K": 3e+19, "600 K": 3e+20}, "seebeck_coefficient_at_that_power_factor_microvolt_per_K": {"300 K": -101, "600 K": -101}}, "gap_of_these_bands_eV": 2.73}, "structure": {"cell": {"a": 5.798, "b": 5.914, "c": 6.777, "alpha": 114.26, "beta": 114.51, "gamma": 91.06}, "sites": [["Mg", "1a", 0, 0, 0], ["Ga", "1a", 0.5276, 0.4895, 0.0132], ["Al", "1a", 0.7862, 0.2624, 0.5235], ["Te", "1a", 0.4071, 0.8624, 0.2974], ["Se", "1a", 0.1528, 0.1306, 0.7461], ["Se", "1a", 0.6255, 0.5963, 0.7429], ["Se", "1a", 0.9007, 0.3941, 0.2786]], "relaxed_in": "r²SCAN+rVV10", "starting_structure": "a calculated one from the Open Quantum Materials Database"}, "ground_state": {"method": "r²SCAN+rVV10", "program": "dft", "energy_above_hull_meV_per_atom": 37, "magnetic_order": "none"}, "notes_on_the_results": {"notes": ["The bands are r²SCAN's, corrected by a fit to HSE06's own levels at 48 k-points. Near the edges the fit misses a point that is left out of it by about 2 meV, on average.", "The bands have a gap of 2.73 eV, against a gap of 2.38 eV in r²SCAN with spin–orbit coupling.", "Within 0.3 eV of their bottom, the conduction bands have minima at Γ (one valley), at the zone-boundary point k = (0.5, 0.5, −0.5) (one valley, 0.13 eV higher) and at the zone-boundary point k = (0, 0, 0.5) (one valley, 0.18 eV higher). Here k is in the reciprocal axes of the conventional cell. Valleys with a barrier of under 15 meV between them count as one.", "The highest power factor is sought among the dopings of 10¹⁷ to 10²¹ per cm³ that give the coefficient the carriers' own sign, and leave the Fermi level within 0.5 eV of the gap. At 300 and 600 K its coefficient is under 100 μV/K in size, so the carriers' own conduction of heat would leave a poor thermoelectric."]}, "run_times": {"this_property": ["r²SCAN single point (7 atoms, 4×4×4 k-mesh): 18 s on 4 vCPUs (AMD EPYC).", "r²SCAN single point (7 atoms, 252 k-points): 13 s on 16 vCPUs (AMD EPYC).", "r²SCAN single point with band energies (7 atoms, 4×4×4 k-mesh, bands at 197 k-points): 17 s on 16 vCPUs (AMD EPYC).", "r²SCAN single point with band energies (7 atoms, 4×4×4 k-mesh, bands at 29 k-points): 25 s on 4 vCPUs (AMD EPYC).", "r²SCAN+SOC single point with band energies, 8 runs (7 atoms, 4×4×4 k-mesh): from 17 s (bands at 14 k-points) to 31 s (bands at 153 k-points) on 16 vCPUs (AMD EPYC), summing to 3.3 min.", "Gaussian-process model of a hybrid's correction to the bands, 3 runs: 4 to 5 s each on 4 vCPUs (AMD EPYC), summing to 13 s.", "HSE06+SOC single point with band energies, 2 runs (7 atoms, 3×3×3 k-mesh, light settings): 74 s (bands at 15 k-points) and 1.9 min (bands at 19 k-points) on 16 vCPUs (AMD EPYC).", "BoltzTraP2, band interpolation and Boltzmann transport (7 atoms, 14 bands, 607 irreducible k-points): 15 s on 4 vCPUs (AMD EPYC).", "BoltzTraP2, band interpolation and search for valleys (7 atoms, 14 bands, 607 irreducible k-points): 9 s on 4 vCPUs (AMD EPYC).", "Together these used 1.9 vCPU-hours."]}}